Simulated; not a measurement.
{"formula": "Zn2FeAl3O8", "space_group": "R-3m", "property": "electric field gradients and quadrupole couplings", "method": {"name": "r²SCAN+U (U = 2.5 eV on Fe)", "program": "dft", "known_error": "In our tests on 74 crystals, none a known magnet or with a U, 83 quadrupole couplings lay typically 10% from the measured ones, but small ones can be far off, and in four salts with nearly degenerate d orbitals Fe's Mössbauer splittings were mostly 1.6 to 3 times too large."}, "notes": ["The gradients are for atoms at rest. Vzz is the tensor's principal value of largest size. A coupling is the size of eQVzz/h, for the isotope's tabulated quadrupole moment Q (Stone, IAEA, INDC(NDS)-0833, 2021). A site's number counts its element's sites in the structure's order.", "The gradients are those of the magnetic state, whose order, uneven filling of the orbitals or slight distortion can give a site a gradient or an asymmetry that the structure's symmetry forbids. Where it makes a site's atoms differ, the largest is given. An NQR line leaves out the hyperfine field of that order, which would split it.", "The remaining notes are on the crystal's structure and ground state.", "In our tests on oxides, the gap in r²SCAN with a U missed measured ones by 0.5 eV on average, and was about as often too wide as too narrow.", "r²SCAN+U can choose the wrong magnetic order, or give one to a crystal that really has none."], "structure": {"cell": {"a": 5.745, "c": 14.334}, "sites": [["Zn", "6c", 0, 0, 0.3743], ["Fe", "3a", 0, 0, 0], ["Al", "9d", 0.5, 0, 0.5], ["O", "6c", 0, 0, 0.2364], ["O", "18h", 0.1516, 0.8484, 0.0927]], "relaxed_in": "r²SCAN+U (U = 2.5 eV on Fe)", "starting_structure": "a calculated one, made by putting other elements into a structure from the Materials Project or the Crystallography Open Database and relaxing it with the learned potential PET-OMat"}, "values": {"sites": {"Zn": {"Vzz_1e21_V_per_m2": -0.76, "asymmetry": 0.0, "isotope": "67Zn", "quadrupole_coupling_size_MHz": 2.23, "highest_NQR_line_MHz": 0.67}, "Fe": {"Vzz_1e21_V_per_m2": -4.33, "asymmetry": 0.0}, "Al": {"Vzz_1e21_V_per_m2": 0.72, "asymmetry": 0.77, "Vzz_axis": "at 72° to its shortest bond (to O)", "isotope": "27Al", "quadrupole_coupling_size_MHz": 2.56, "highest_NQR_line_MHz": 0.705}, "O1": {"Vzz_1e21_V_per_m2": 2.37, "asymmetry": 0.0, "isotope": "17O", "quadrupole_coupling_size_MHz": 1.46, "highest_NQR_line_MHz": 0.439}, "O2": {"Vzz_1e21_V_per_m2": 1.85, "asymmetry": 0.06, "isotope": "17O", "quadrupole_coupling_size_MHz": 1.14, "highest_NQR_line_MHz": 0.343}}}, "ground_state": {"method": "r²SCAN+U", "program": "dft", "energy_above_hull_meV_per_atom": 10, "magnetic_order": "antiferromagnetic"}, "notes_on_the_results": {"notes": ["By Löwdin's projections, Al's p orbital along the axis of Vzz holds 0.45 electrons, and the two across it 0.44 each on average. These counts move charge from anions to cations, so they compare only between sites with like neighbours, and to about 0.03 electron. In our tests an imbalance of under 0.2 electron followed the gradient poorly."]}, "run_times": {"this_property": ["r²SCAN+U single point with electric field gradients (28 atoms, 200 k-points, spin-polarised): 19 s on 16 vCPUs (AMD EPYC).", "r²SCAN+U single point (28 atoms, 200 k-points, spin-polarised): 30 s on 16 vCPUs (AMD EPYC).", "Together these used 13 vCPU-minutes."]}}